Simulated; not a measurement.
{"formula": "Sr2PdZrO6", "space_group": "P2_1/c", "property": "refractive index and optical absorption", "method": {"name": "r²SCAN by independent particles, moved to HSE06's gap, without excitons, local fields, phonons or spin–orbit coupling", "program": "dft", "known_error": "In our tests on 54 crystals with direct gaps over 1.2 eV, it missed the refractive index measured below the gap by 3% on average, while Abbe numbers were about a quarter too high, and absorption near the edge was often only half the measured."}, "notes": ["If this gap lies between the filled and the empty d levels of Pd, excitations within that shell can absorb light far below it.", "The onsets share the error of HSE06's gap. We have no test on such crystals, and in our tests on nine compounds of Pd, Pt or Ir without moments, none an oxide, fluoride or chloride, HSE06 missed the measured gap by 0.3 eV on average, either way.", "The remaining notes are on the crystal's structure and ground state.", "In our tests on compounds of Rh, Ir, Pd, Pt or Au with oxygen or a halogen, the gap in r²SCAN was typically 30 to 50% narrower than HSE06's, which may itself be too wide."], "structure": {"cell": {"a": 5.691, "b": 5.667, "c": 9.826, "beta": 125.28}, "sites": [["Sr", "4e", 0.2454, 0.0191, 0.7489], ["Pd", "2a", 0, 0, 0], ["Zr", "2d", 0.5, 0, 0.5], ["O", "4e", 0.1907, 0.2287, 0.4712], ["O", "4e", 0.2407, 0.7202, 0.4704], ["O", "4e", 0.3012, 0.0067, 0.2453]], "relaxed_in": "r²SCAN", "starting_structure": "a calculated one from the Alexandria database"}, "values": {"refractive_index_at_long_wavelengths": 2.29, "electronic_permittivity": 5.24, "refractive_index_at_589_nm": 2.41, "birefringence_at_long_wavelengths": 0.009, "birefringence_at_589_nm": 0.009, "abbe_number": 13, "onset_of_direct_absorption_at_1_per_μm_eV": 3.11, "onset_above_band_gap_eV": 0.16, "onset_of_direct_absorption_at_10_per_μm_eV": 3.67, "direct_absorption_at_589_nm_per_μm": 0, "efficiency_of_an_ideal_solar_cell_0.5_μm_thick_by_direct_absorption_percent": 3.4}, "ground_state": {"method": "r²SCAN", "program": "dft", "energy_above_hull_meV_per_atom": 0, "magnetic_order": "none"}, "notes_on_the_results": {"notes": ["Every transition is moved up by 1.33 eV, which makes the least direct gap 2.97 eV, as in HSE06. That is also its band gap, to within 0.02 eV.", "The transition across r²SCAN's least direct gap, at Γ, is forbidden or nearly so: its Kane energy 2|p|²/m is under 0.01 eV. The first transition at that point whose mean Kane energy is 1 eV or more lies 0.87 eV higher.", "The polarisations' onsets lie close together: their spread, from where one reaches 1 per μm to where all do, is 0.03 eV.", "Up to 10 eV, the mean ε₂, smoothed, has peaks of 7.3 at 4.1 eV, 6.0 at 5.5 eV, 5.1 at 7.1 eV and 5.8 at 7.7 eV.", "Sunlight (AM1.5G) offers 2.1 mA/cm² above the band gap of 2.96 eV, of which a film 500 nm thick on a mirror, with no reflection at its front, absorbs 1.4. With only the radiative loss of a perfect absorber with that gap, a film's efficiency would be 3.4%."]}, "run_times": {"this_property": ["HSE06 single point with band energies (20 atoms, 32 k-points, bands at 2 k-points): 35 s on 16 vCPUs (AMD EPYC).", "r²SCAN single point with independent-particle optics, 2 runs (20 atoms, 72 k-points): 66 s (1 k-point for the optics, 69 empty bands) and 25 min (98 empty bands) on 4 vCPUs (AMD EPYC).", "Together these used 1.9 vCPU-hours."]}}